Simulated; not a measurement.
{"formula": "Zr2Cr4Ge3C3", "space_group": "C2/c", "property": "electric field gradients and quadrupole couplings", "method": {"name": "r²SCAN", "program": "dft", "known_error": "In our tests on 74 crystals, none a known magnet or with a U, 83 quadrupole couplings lay typically 10% from the measured ones, but small ones can be far off, and in four salts with nearly degenerate d orbitals Fe's Mössbauer splittings were mostly 1.6 to 3 times too large."}, "notes": ["The gradients are for atoms at rest. Vzz is the tensor's principal value of largest size. A coupling is the size of eQVzz/h, for the isotope's tabulated quadrupole moment Q (Stone, IAEA, INDC(NDS)-0833, 2021). A site's number counts its element's sites in the structure's order.", "The gradients are those of the magnetic state, whose order, uneven filling of the orbitals or slight distortion can give a site a gradient or an asymmetry that the structure's symmetry forbids. Where it makes a site's atoms differ, the largest is given. An NQR line leaves out the hyperfine field of that order, which would split it.", "The remaining notes are on the crystal's structure and ground state.", "r²SCAN puts the magnetic metals Cr, Fe and Co too low in energy beside many of their compounds, so one that has been made can seem unstable, most of all where that element is among its competing phases.", "r²SCAN can give a metal moments that are too large, or that the real one lacks, and can choose the wrong order."], "caution": "Some of these results are doubtful; see the notes after them.", "values": {"sites": {"Zr": {"Vzz_1e21_V_per_m2": -5.55, "asymmetry": 0.23, "isotope": "91Zr", "quadrupole_coupling_size_MHz": 23.6, "highest_NQR_line_MHz": 7.01}, "Cr1": {"Vzz_1e21_V_per_m2": -1.53, "asymmetry": 0.91, "Vzz_axis": "at 18° to its shortest bond (to C)", "isotope": "53Cr", "quadrupole_coupling_size_MHz": 5.55, "highest_NQR_line_MHz": 3.14}, "Cr2": {"Vzz_1e21_V_per_m2": -1.5, "asymmetry": 0.92, "Vzz_axis": "at 19° to its shortest bond (to C)", "isotope": "53Cr", "quadrupole_coupling_size_MHz": 5.45, "highest_NQR_line_MHz": 3.09}, "Ge1": {"Vzz_1e21_V_per_m2": -13.8, "asymmetry": 0.19, "isotope": "73Ge", "quadrupole_coupling_size_MHz": 65.4, "highest_NQR_line_MHz": 10.9}, "Ge2": {"Vzz_1e21_V_per_m2": -13.8, "asymmetry": 0.22, "isotope": "73Ge", "quadrupole_coupling_size_MHz": 65.3, "highest_NQR_line_MHz": 10.8}, "C1": {"Vzz_1e21_V_per_m2": -0.38, "asymmetry": 0.76}, "C2": {"Vzz_1e21_V_per_m2": 0.39, "asymmetry": 0.63}}}, "structure": {"cell": {"a": 9.239, "b": 5.328, "c": 12.946, "beta": 103.74}, "sites": [["Zr", "8f", 0.045, 0.0812, 0.8908], ["Cr", "8f", 0.1102, 0.4124, 0.0807], ["Cr", "8f", 0.2252, 0.4188, 0.4193], ["Ge", "4e", 0, 0.4964, 0.25], ["Ge", "8f", 0.2098, 0.1252, 0.25], ["C", "4c", 0.25, 0.25, 0], ["C", "8f", 0.0864, 0.2588, 0.5]], "relaxed_in": "r²SCAN", "starting_structure": "a calculated one from the Open Quantum Materials Database"}, "ground_state": {"method": "r²SCAN", "program": "dft", "energy_above_hull_meV_per_atom": 10, "magnetic_order": "antiferromagnetic"}, "notes_on_the_results": {"notes": ["By Löwdin's projections, Cr1's d orbitals hold 5.05 electrons, and dxy + dx²−y² − (dxz + dyz)/2 − dz² is −0.07, with z along the axis of Vzz; Cr2's d orbitals hold 5.05 electrons, and dxy + dx²−y² − (dxz + dyz)/2 − dz² is −0.07, with z along the axis of Vzz. These counts move charge from anions to cations, so they compare only between sites with like neighbours, and to about 0.03 electron. A positive imbalance makes Vzz more positive, but uneven p orbitals, which aren't counted, often outweigh it.", "At Zr, Ge1, Ge2, C1 and C2, a coarser mesh of k-points may change the gradient by up to a quarter, or by 0.04 × 10²¹ V/m² where it is small.", "Where the asymmetry is near 1, Vzz's sign and axis say little."]}, "run_times": {"this_property": ["r²SCAN single point with electric field gradients, 2 runs (24 atoms, spin-polarised): 1.9 min (288 k-points) and 6.5 min (676 k-points) on 16 vCPUs (AMD EPYC).", "r²SCAN single point (24 atoms, 288 k-points, spin-polarised): 3.3 min on 16 vCPUs (AMD EPYC).", "Together these used 3.1 vCPU-hours."]}}